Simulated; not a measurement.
{"formula": "Au2SeBr6", "space_group": "C2/c", "property": "Mössbauer parameters", "of": {"nucleus": "197Au"}, "method": {"name": "r²SCAN+rVV10", "program": "dft", "known_error": "Those of linear gold(I) were 11 to 38% too small, and those of square-planar gold(III) up to 1.9 mm/s off, most of all where the measured one is near zero."}, "notes": ["Spin–orbit coupling is left out, which can move the gradients at and beside Au. In our tests it moved some heavy elements' by next to nothing, and Bi's in Bi₂Se₃ by over half.", "The remaining notes are on the crystal's structure and ground state.", "In our tests on compounds of Rh, Ir, Pd, Pt or Au with oxygen or a halogen, the gap in r²SCAN+rVV10 was typically 30 to 50% narrower than HSE06's, which may itself be too wide.", "With spin–orbit coupling a gap in r²SCAN+rVV10 is usually too narrow, so it needn't be nearer the real one than the gap without."], "caution": "The crystal's structure or ground state is in some doubt; see the notes after the results.", "values": {"sites": {"Au": {"isomer_shift_mm_per_s": null, "quadrupole_splitting_mm_per_s": -3.24, "Vzz_1e21_V_per_m2": -30.2, "asymmetry": 0.27, "Vzz_axis": "towards a neighbouring Br"}}}, "structure": {"cell": {"a": 12.924, "b": 13.108, "c": 6.342, "beta": 93.96}, "sites": [["Au", "8f", 0.1139, 0.0019, 0.3422], ["Se", "4e", 0, 0.4067, 0.25], ["Br", "8f", 0.1136, 0.2856, 0.1041], ["Br", "8f", 0.1209, 0.4302, 0.5927], ["Br", "8f", 0.1244, 0.1412, 0.5983]], "relaxed_in": "r²SCAN+rVV10", "starting_structure": "a calculated one from the Alexandria database"}, "ground_state": {"method": "r²SCAN+rVV10", "program": "dft", "energy_above_hull_meV_per_atom": 88, "magnetic_order": "none"}, "notes_on_the_results": {"notes": ["The parameters are for atoms at rest. Velocities are for the γ ray of 77.3 keV. The splitting has the sign of eQVzz, for the ground level's tabulated quadrupole moment Q of +547 mb (Stone, IAEA, INDC(NDS)-0833, 2021).", "At Au the isomer shift comes out as −0.57 mm/s.", "By Löwdin's projections in the DFT code, Au's d orbitals hold 9.75 electrons, and dxy + dx²−y² − (dxz + dyz)/2 − dz² is +0.20, with z along the axis of Vzz. These counts move charge from anions to cations, so they compare only between sites with like neighbours, and to about 0.03 electron. A positive imbalance makes Vzz more positive, but uneven p orbitals, which aren't counted, often outweigh it.", "The isomer shift is against a source in Pt, from the density at the nucleus by a straight line that is fitted to the measured shifts of 12 sites. It misses those by nearly a fifth of their range, so the shift isn't given as a value.", "The remaining notes are on the crystal's structure and ground state.", "The crystal's relaxation moved far from the starting structure."]}, "run_times": {"this_property": ["r²SCAN+rVV10 single point with electric field gradients (18 atoms, 72 k-points): 82 s on 4 vCPUs (Intel Xeon).", "r²SCAN+rVV10 single point (18 atoms, 72 k-points): 28 s on 16 vCPUs (Intel Xeon).", "Together these used 13 vCPU-minutes."]}}